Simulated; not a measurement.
{"what": "Modifying a surface, as before an etch: OH replaced by Br, on a rearranged form of amorphous InGaZnO₄ with OH", "coverage": "4 exchanges in the cell, which is 3.4 per nm²", "series": "The coverage changes, through 1, 2, 4, 6 and 8 in the cell.", "method": "Plane-wave PAW DFT in our DFT code, with a smooth cutoff centred on 570 eV, a Γ-centred 2×2 mesh, a dipole correction, and Gaussian smearing of 0.02 eV, extrapolated to zero. Slabs and gases were relaxed in r²SCAN+rVV10. RPBE, rev-vdW-DF2 and HSE06 are single points on the r²SCAN+rVV10 structures and lattice, and of those only rev-vdW-DF2 has dispersion. The cell keeps the untreated lattice, so a modified layer can be strained. Energies have no zero-point, thermal or spin–orbit terms, and none is a barrier. Each slab's energy had a search for lower electronic states, spin-polarised ones included (a lighter one in HSE06). Each gas is the lowest of a few shapes, in each functional's own lowest spin, which needn't be the measured ground state.", "starting_surface": "Ga₁₂In₁₂Zn₁₂H₁₄O₅₅, over 116.4 Å². The slab was cut from a glass that the learned potential PET-MAD-S 1.6 quenched from the melt, and that r²SCAN+rVV10 relaxed to zero stress. Its lower part is held, and carries three split water molecules. That potential placed the water, and annealed the slab, and r²SCAN+rVV10 then chose among several forms. This is one patch of 1.2 nm² of one glass, whose sites differ from each other and from other patches'. All that, and any count in its name, describes the surface as it was first made. A further search with nothing added, on learned potentials and then in DFT, found a rearranged form, which is the start here. Its energy against the first, in eV a cell, is -0.44 in r²SCAN+rVV10, -0.20 in RPBE and -0.43 in rev-vdW-DF2. Back bonds broken: 3 Ga–O, 2 In–O and 1 Zn–O. New ones: 2 In–O, 1 Ga–O and 1 Zn–O. A real surface needn't have this form.", "search": "Basin hopping with short anneals, on the learned potentials PET-MAD-XS and PET-MAD-S (1.6), which have no spin, tried 5,207 structures, with the added atoms on the surface, in its bonds and beneath it. From the lowest, 200 more were tried on another learned potential. The lowest from a search that began on the surface as it was first made was a start and a candidate too. The lowest structures from other starting surfaces and with other added elements were also tried here, first on a learned potential. The surface's own atoms could move, but none was added or lost beyond the exchange, which fixes only the net composition. A structure didn't count if a molecule had come off (but for a hydride that hydrogen bonds hold), if two like added atoms had bonded, if one lay among the held atoms, or if it stood over 6 Å above the starting top. DFT calculated 20 of them and relaxed 15, with PET-MAD-S choosing the optimiser's steps. The lowest in this cell needn't be the real surface's form, nor one that it can reach.", "known_errors": "This surface's values haven't been checked against measurements. On elemental metals, r²SCAN+rVV10 overbound 14 measured adatoms by a mean 12% of their bonds (0.41 eV), and RPBE erred by 5%. Against nine measured enthalpies of reactions among main-group gases, the bare electronic energies were off by a mean 2% (0.16 eV) in r²SCAN+rVV10, 8% in RPBE, 5% in rev-vdW-DF2 and 2% in HSE06. Against four of tungsten's fluorides, which also lack spin–orbit coupling, r²SCAN+rVV10 overbound by a mean 7% (0.9 eV). Removal energies haven't been checked against measurements, and aren't etch rates. They can jump by several eV between coverages, with how well the hole heals. Of about 1,600 whose remaining atoms another calculation also reached, a fifth were over 10% lower with the rest in its lowest known form. RPBE's removal energies can be far below the others'. In one test each on Si, TiN and HfO₂, relaxing the slabs in RPBE at its own volume raised them by 1, 5 and 19% (up to 0.65 eV), which closed under a fifth of that difference. A second search, twice as hard and from another seed, ended over 0.05 eV a cell above or below the first in 3 of 78 plain overlayers, and in 33 of 76 rebuilt layers. Those 33 differed by a median 3% of the mean reaction energy (0.04 eV), and four by over 10%. On the same structures and one k-point, VASP differed from our DFT code by a mean 0.7% in both 173 reaction energies (0.01 eV) and 100 removal energies (0.03 eV). Lower structures can still have been missed. A rebuilt layer's shift of levels depends on the structure that its search ended in, which all the methods share. In 76 such layers a second search moved it by a mean 22% (0.24 eV) in r²SCAN+rVV10, and by up to 2 eV, with a change of sign. It moved 78 plain overlayers' shifts by a mean 4%, and seven of those by 0.05 to 0.5 eV.", "lowest_structure_in_r²SCAN+rVV10": "Back bonds broken in the cell, besides those of the atoms that were exchanged: 4. Added atoms that lie beneath a neighbour: 0. New bonds among the surface's own atoms: 2 Ga–O, 2 In–O and 1 Zn–O. These changes count from the rearranged start. Of the back bonds of the surface as it was first made it breaks fewer (none), so some may only undo that rearrangement. A structure with no broken back bond, and no added atom beneath a neighbour, is within 0.01 eV for each added atom, which is too near to rank.", "reaction_energies_eV (negative is downhill)": [{"reaction": "OH(surface) + HBr(g) → Br(surface) + H₂O(g)", "mean_from_the_starting_surface": {"r²SCAN+rVV10": -0.82, "RPBE": -0.75, "rev-vdW-DF2": -0.76, "HSE06": -0.83}, "methods_on_its_sign": "they agree", "mean_from_2_to_4_in_the_cell": {"r²SCAN+rVV10": -0.68, "RPBE": -0.64, "rev-vdW-DF2": -0.6, "HSE06": -0.71}}, {"reaction": "OH(surface) + 1/2 Br₂(g) → Br(surface) + 1/2 O₂(g) + 1/2 H₂(g)", "mean_from_the_starting_surface": {"r²SCAN+rVV10": 1.15, "RPBE": 1.14, "rev-vdW-DF2": 1.22, "HSE06": 1.25}, "methods_on_its_sign": "they agree"}], "taking_off_an_atom": {"about": "The energy to take one atom of the surface into the gas, alone or with ligands from within 5 Å. PET-MAD-S ranked up to 12 unlike atoms that have enough within that reach, mostly with only their own and the nearest others, and DFT relaxed what the easiest of those left behind. That had no further search, so each value is an upper bound on its reaction's energy in this cell. A lone atom was taken from a modified site. Bonds and moves are net changes, since a like atom can drop into the hole. Only these products were tried.", "from_this_surface": [{"leaves_as": "GaBr₃(g)", "its_unpaired_electrons_in_r²SCAN+rVV10": 0, "energy_eV": {"r²SCAN+rVV10": 5.48, "RPBE": 3.64, "rev-vdW-DF2": 4.86, "HSE06": 4.71}, "methods_on_the_sign": "they agree", "bonds_cut": {"Ga–O": 3, "Zn–Br": 2, "Ga–Br": 1}, "net_bonds_gained_by_the_rest": {"Ga–O": 1, "Zn–O": 1}, "its_ligands": "It had 1 of its 3 ligands, and took 2 from other atoms.", "atoms_tried": 2, "largest_move_of_the_rest_Å": 1.88}, {"leaves_as": "ZnBr₂(g)", "its_unpaired_electrons_in_r²SCAN+rVV10": 0, "energy_eV": {"r²SCAN+rVV10": 4.11, "RPBE": 2.31, "rev-vdW-DF2": 3.48, "HSE06": 3.22}, "methods_on_the_sign": "they agree", "bonds_cut": {"Zn–O": 3, "Zn–Br": 1, "In–Br": 1}, "its_ligands": "It had 1 of its 2 ligands, and took 1 from other atoms.", "atoms_tried": 3, "largest_move_of_the_rest_Å": 1.2}]}, "the_modified_layer": {"about": "All in r²SCAN+rVV10, as means over each group. For the surface's own atoms, two numbers are the values before and after the modification. Bonds are judged by distance. A back bond joins two of the starting surface's atoms, other than H and terminal groups, and counts as broken once it's 25% longer or another atom has gone into it. ICOHP (more negative for a stronger covalent bond, and not a bond energy) and the bond order ICOBI come from our DFT code's own, still provisional projection, and compare only between bonds of the same elements. Bader's charges are left out where their basins are in doubt. Löwdin's depend on the projection, and show only trends.", "added_atoms": [{"atoms": "2 Br, bonded to 1 Ga", "height_over_those_Å": 1.49, "Bader_charge_e": -0.54, "Löwdin_charge_e": -0.2, "Br–Ga": {"length_Å": 2.288, "ICOHP_eV": -6.78, "ICOBI": 0.94}}, {"atoms": "1 Br, bonded to 2 Zn", "height_over_those_Å": 1.93, "Bader_charge_e": -0.54, "Löwdin_charge_e": -0.5, "Br–Zn": {"length_Å": 2.428, "range_Å": [2.4, 2.46], "ICOHP_eV": -1.75, "ICOBI": 0.29}}, {"atoms": "1 Br, bonded to 1 In", "height_over_those_Å": 1.76, "Bader_charge_e": -0.59, "Löwdin_charge_e": -0.35, "Br–In": {"length_Å": 2.541, "ICOHP_eV": -5.17, "ICOBI": 0.77}}], "lowest_and_highest_added_atom_over_the_starting_top_Å": [-0.61, -0.01], "mean_distance_to_the_nearest_like_added_atom_Å": {"Br": 3.94}, "the_surface's_atoms": [{"atoms": "2 Ga, bonded to 1 Br of the added atoms", "rise_Å": 0.18, "Bader_charge_e": [1.92, 1.8], "change_of_Löwdin_charge_e": -0.21, "back_bonds_an_atom": {"before": 3.5, "kept": 3.0, "lost_in_the_exchange": 0.5}, "kept_back_bonds": {"to": "O", "length_Å": [1.877, 1.852], "ICOHP_eV": [-5.78, -5.91], "ICOBI": [0.61, 0.626]}}, {"atoms": "1 In, bonded to 1 Br of the added atoms", "rise_Å": 0.39, "Bader_charge_e": [1.98, 1.88], "change_of_Löwdin_charge_e": -0.13, "back_bonds_an_atom": {"before": 6.0, "kept": 4.0, "broken": 1.0, "lost_in_the_exchange": 1.0}, "kept_back_bonds": {"to": "O", "length_Å": [2.201, 2.137], "ICOHP_eV": [-3.31, -3.65], "ICOBI": [0.392, 0.436]}}, {"atoms": "2 Zn, bonded to 1 Br of the added atoms", "rise_Å": -0.1, "Bader_charge_e": [1.33, 1.24], "change_of_Löwdin_charge_e": -0.05, "back_bonds_an_atom": {"before": 4.0, "kept": 2.5, "broken": 0.5, "lost_in_the_exchange": 1.0, "new": {"O": 0.5}}, "kept_back_bonds": {"to": "O", "length_Å": [1.977, 1.947], "ICOHP_eV": [-1.65, -1.77], "ICOBI": [0.213, 0.234]}}], "broken_back_bonds_in_the_cell": 4}, "levels_eV": {"about": "The edges are the highest filled and lowest empty levels on the mesh, from the vacuum over the top face. The whole slab's are often states of its untreated back, so the upper half's take only levels with a third or more of their weight above about the starting slab's middle, and can jump by 1 eV or more as a level crosses that share. They are a thin slab's, which may be surface states, and aren't the bulk's ionisation energy or electron affinity.", "edges": {"r²SCAN+rVV10": {"before": {"whole_slab": [-6.23, -4.21], "upper_half": [-6.33, -4.21]}, "after": {"whole_slab": [-7.07, -4.89], "upper_half": [-7.07, -4.89]}}, "HSE06": {"before": {"whole_slab": [-6.98, -3.91], "upper_half": [-7.24, -3.91]}, "after": {"whole_slab": [-7.65, -4.58], "upper_half": [-7.65, -4.58]}}}, "rise_of_the_vacuum_level_over_the_held_atoms'_potential": {"r²SCAN+rVV10": 0.71, "RPBE": 0.71, "rev-vdW-DF2": 0.66, "HSE06": 0.71}}, "other_structures": {"others_that_r²SCAN+rVV10_relaxed_to_within_0.01_to_0.2_eV_a_cell": 3, "some_with_other_sites_or_bonds (which needn't be the next lowest)": [{"r²SCAN+rVV10_energy_above_this_one_eV_a_cell": 0.04, "added_atoms": "2 Br bonded to 2 Zn; 1 Br bonded to 1 Ga; 1 Br bonded to 1 In. Broken bonds of the surface's own: 0."}]}, "structure": {"about": "Relaxed in r²SCAN+rVV10, in Cartesian Å, and without its 69 deepest atoms.", "cell": [[10.829, 0.0, 0.0], [0.318, 10.751, 0.0], [0.0, 0.0, 32.0]], "added": ["Br 9.58 10.07 13.95", "Br 1.88 0.87 13.91", "Br 6.66 5.58 13.64", "Br 5.61 9.68 13.34"], "others": ["H 0.56 4.44 14.03", "O 0.93 4.37 13.15", "H 4.21 2.94 13.04", "O 10.22 6.66 12.93", "H 3.26 8.80 12.55", "Ga 8.44 6.33 12.44", "O 3.78 3.37 12.29", "Zn 10.19 8.41 12.25", "In 1.71 2.70 12.15", "Zn 9.19 0.35 11.78", "Ga 0.19 5.37 11.71", "O 2.81 8.66 11.70", "Ga 6.99 9.23 11.56", "O 8.27 7.91 11.50", "O 9.69 2.13 11.44", "O 9.14 4.99 11.35", "H 1.79 7.29 11.25", "Zn 1.86 10.22 11.03", "O 6.62 2.92 10.99", "Ga 8.40 3.37 10.97", "O 7.83 10.72 10.90", "O 10.75 9.62 10.86", "O 1.23 6.64 10.76", "Ga 4.79 3.31 10.73", "O 1.58 1.32 10.63", "O 1.05 4.07 10.54", "Zn 4.08 8.60 10.18", "O 5.98 8.50 10.18"]}, "beyond_DFT": {"method": "The RPA is exact exchange and the random-phase approximation's correlation on PBEsol's orbitals, in our DFT code, as single points without spin on the r²SCAN+rVV10 structures, and rSE adds renormalised single excitations. The slabs have one shifted k-point, or 2×2 where that needed a large correction, and 10 Å or more of vacuum, and the response a cutoff of 200 eV, with our DFT code's own corrections for the mesh and that cutoff. A 2×2 mesh moved three such energies by at most 2%, and six with large corrections by 1 to 22% (about 0.02 eV at most). 400 eV moved three on Si(100) by about 1%. These values haven't been checked against measurements.", "k_mesh": "1×1", "reaction": "OH(surface) + HBr(g) → Br(surface) + H₂O(g)", "mean_from_the_starting_surface_eV": {"RPA": -0.78, "RPA+rSE": -0.68}}, "run_times": ["r²SCAN+rVV10 relaxation of the starting surface in our DFT code, with other functionals' single points, 2 runs (105 atoms): 732 to 1,729 s each on 16 vCPUs (AMD EPYC, Intel Xeon).", "r²SCAN+rVV10 relaxations of a gas in our DFT code, with other functionals' single points, 7 runs (2 to 4 atoms): 29 to 800 s each on 8 vCPUs (AMD EPYC, Intel Xeon).", "r²SCAN+rVV10 relaxations with the treatment undone, in our DFT code (105 atoms): 537 s on 16 vCPUs (Intel Xeon).", "HSE06 single points in our DFT code, from r²SCAN+rVV10's states, 2 runs (101 to 105 atoms): 1,409 to 4,739 s each on 32 vCPUs (AMD EPYC 9755, Intel Xeon).", "basin hopping on the learned potentials PET-MAD-XS and PET-MAD-S (1.6), 2 runs (101 atoms): 1,189 to 1,419 s each on 16 vCPUs (AMD EPYC).", "random changes to structures, with no calculation: 9 s on 4 vCPUs (AMD EPYC).", "relaxations with a learned potential, and not DFT, 2 runs (101 atoms): 2 to 25 s each on one shared H100.", "r²SCAN+rVV10 relaxations of a coverage's candidates in our DFT code, with other functionals' single points (101 atoms): 4,305 s on 16 vCPUs (Intel Xeon).", "r²SCAN+rVV10 relaxations of the surfaces that products leave behind, in our DFT code, with other functionals' single points (98 atoms): 1,556 s on 16 vCPUs (AMD EPYC).", "the RPA on PBEsol's orbitals, in our DFT code, 3 runs (3 to 105 atoms): 14 to 54 s each on one H100.", "the RPA on PBEsol's orbitals, in our DFT code (2 atoms): 13 s on one H200."]}